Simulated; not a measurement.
{"formula": "HfVRu2", "space_group": "Fm-3m", "property": "optical response and colour of a metal", "method": {"name": "r²SCAN", "program": "our DFT code", "known_error": "In our tests on 21 metals, its reflectance near 633 nm missed the measured one by 4 percentage points in the median, but by 19 to 28 in copper, TiN and AuAl₂, and in an earlier test by 38 in VN."}, "notes": ["The spectrum is that of independent particles, without local fields or spin–orbit coupling. The free electrons' damping isn't calculated, but taken as 0.1 eV. The transitions between bands are smeared by 0.1 eV, and their lifetimes, which would smooth peaks and dips, are left out.", "A reflectance is a flat surface's at normal incidence, and the colour is that of its mirror reflection in daylight. They and ε are means over polarisations. The film is free-standing and has that mean ε, and the sunlight is AM1.5G. The sphere is far smaller than the wavelength, and a value for a range is a mean over photon energy.", "These are the figures of the magnetic order that is given, and can change much with that order. The plasma energy and colour can be far off if the moments are false. Its magnetic order, with its orbitals, has less symmetry than the structure, and so adds to any difference between polarisations. Domains, or warmth, would average that part out.", "The lowest plasmon is taken as the first energy at which ε₁ rises through zero with an ε₂ under 2, or under 5 if that zero is sharp. The strongest peak of energy loss can lie far higher. Over 8 eV ε₁ often grazes zero, so the plasmon can be many eV wide, and another zero could have counted. Its energy hasn't been tested against measurement.", "The remaining notes are on the crystal's structure and ground state.", "r²SCAN can give a metal moments that are too large, or that the real one lacks, and can choose the wrong order."], "caution": "The crystal's structure or ground state is in some doubt; see the notes after the results.", "values": {"unscreened_plasma_energy_of_free_electrons_eV": 3.42, "lowest_plasmon_eV": 10.64, "interband_onset_eV": null, "reflectance_percent": {"450 nm": 61, "550 nm": 59, "633 nm": 59, "650 nm": 59}, "permittivity_at_633_nm": {"ε1": 14, "ε2": 37}, "interband_ε2": {"0.5 eV": 53, "0.75 eV": 45, "1 eV": 33, "1.25 eV": 31, "1.5 eV": 30, "2 eV": 37, "3 eV": 25, "5 eV": 12}, "colour_CIELAB": {"L*": 81, "a*": 1, "b*": -1, "C*": 1}, "sunlight_absorbed_by_an_opaque_piece_percent": 41, "daylight_through_a_10_nm_film_percent": 12, "width_of_hyperbolic_range_eV": null, "absorption_of_a_small_sphere_in_water_um2_per_um3": {"400 to 700 nm": 8.0, "700 to 1350 nm": 3.4}, "mean_interband_ε2_from_800_to_2500_nm": 37}, "structure": {"cell": {"a": 6.245}, "sites": [["Hf", "4a", 0, 0, 0], ["V", "4b", 0.5, 0.5, 0.5], ["Ru", "8c", 0.25, 0.25, 0.25]], "relaxed_in": "r²SCAN", "starting_structure": "a calculated one from the Alexandria database"}, "ground_state": {"method": "r²SCAN", "program": "our DFT code", "energy_above_hull_meV_per_atom": 98, "magnetic_order": "antiferromagnetic"}, "repeats": [{"of": "a metal's optical spectrum", "report": ["Where the record gives no value, any figure that this repeat has for it isn't a value either.", "Optical spectrum by independent particles, in VASP with r²SCAN, on the structure that r²SCAN relaxed in our DFT code, without local fields or spin–orbit coupling. It takes from our DFT code what the highest bands add to ε₁. The free electrons' damping isn't calculated, but taken as 0.1 eV. VASP smears the transitions by 0.25 eV, against 0.1 in our DFT code, so more of the lowest ones' absorption can show at 0.5 eV. VASP's usual k-meshes left some of the spectrum's values unsettled, so they are all from a denser run.", "The free electrons' plasma energy is 3.22 eV (3.3 at 17° from b, 3.3 at 17° from a and 3.0 along c). The mean ε₁ first rises through zero at 0.46 eV, but with an ε₂ of 71 that is too damped to count as a plasmon. The lowest zero that is sharp, or has little loss, is the plasmon at 10.67 eV.", "The transitions between bands give a mean ε₂ of 59 at 0.5 eV, 35 at 1 eV, 35 at 2 eV, 25 at 3 eV and 13 at 5 eV. It is already over 1 at 0.3 eV, the lowest energy that is looked at, so no onset is given. A clear window, in which it stays under 1 just above the plasmon, is looked for only where the plasmon lies under 5 eV.", "At 633 nm (1.96 eV) the mean ε is 14 + 34i, which carries no surface plasmon at this wavelength, so that the quality −ε₁/ε₂ counts as 0, and a flat surface reflects 58%, as a mean over polarisations.", "It reflects 60% at 450 nm, 59% at 550 nm and 58% at 650 nm. In daylight that is a lightness L* of 81, with a* = 0 (red is positive and green negative) and b* = −1 (yellow is positive and blue negative), for a chroma of 1.", "An opaque piece absorbs 41% of sunlight (AM1.5G), and a free film 10 nm thick would pass 12% of daylight.", "A sphere of it in water, far smaller than the wavelength, has a cross-section for absorption, in μm² for each μm³, of 8.1 from 400 to 700 nm and 3.4 from 700 to 1350 nm, as means over photon energy. It has no strong, clear peak between 0.5 and 5 eV, but rises to 42 by 5 eV. The sphere's plasmon needs ε₁ near −3.5 and a small ε₂.", "From 800 to 2500 nm the transitions between bands give a mean ε₂ of 38. Within that range their ε₂ is 59 at 0.5 eV, 46 at 0.75 eV, 35 at 1 eV, 31 at 1.25 eV and 30 at 1.5 eV.", "From 3.73 eV to 4.03 eV, ε₁ is negative for one polarisation and positive for another, and that is the widest of several such stretches. But to count as hyperbolic it has to be larger in size than ε₂ in both, and no such range is 0.05 eV wide. Within that stretch it comes nearest at 3.88 eV, where ε is −1.9 + 21i along b and 1.3 + 18i along c.", "These values are from the mean of the spectra on several k-meshes, whose plasma energies are 3.1, 3.3 and 3.3 eV.", "The order of its spins splits polarisations that the printed crystal makes alike, so we don't rely on its contrast or hyperbolic range."]}], "notes_on_the_results": {"notes": ["The free electrons' plasma energy is 3.42 eV (3.5 at 5° from b, 3.5 at 5° from a and 3.2 along c). The mean ε₁ first rises through zero at 0.47 eV, but with an ε₂ of 63 that is too damped to count as a plasmon. The lowest zero that is sharp, or has little loss, is the plasmon at 10.64 eV.", "Up to 8 eV, the mean ε₂ of the transitions between bands has local peaks of 37 at 2.0 eV and 22 at 4.0 eV. It is already over 1 at 0.3 eV, the lowest energy that is looked at, so no onset is given. A clear window, in which it stays under 1 just above the plasmon, is looked for only where the plasmon lies under 5 eV.", "Between 0.5 and 5 eV, a small sphere of it in water absorbs with its most prominent peak at 3.60 eV, where its cross-section for each volume is 23 μm² per μm³ and ε is −2.3 + 15i for the polarisation that absorbs most. By 5 eV that cross-section has risen further, to 44. The sphere's plasmon needs ε₁ near −3.5 and a small ε₂.", "From 0.38 eV to 0.62 eV, ε₁ is negative for one polarisation and positive for another, and that is the widest of several such stretches. But to count as hyperbolic it has to be larger in size than ε₂ in both, and no such range is 0.05 eV wide. Within that stretch it comes nearest at 0.43 eV, where ε is −19 + 69i along a and 16 + 59i along c.", "The order of its spins splits polarisations that the structure makes alike, so its contrast between polarisations and any hyperbolic range may owe something to that order, and aren't given as values.", "The remaining notes are on the crystal's structure and ground state.", "In its magnetic order, a distortion strains the crystal by up to 0.9%, which is averaged out in the structure that is given."]}, "run_times": {"this_property": ["Our DFT code, r²SCAN single point with independent-particle optics (16 atoms, 864 k-points, 297 bands, k·p interpolation between the k-points, spin-polarised): 7.7 min on 16 vCPUs (Intel Xeon)."]}}